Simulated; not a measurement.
{"formula": "Li4MoO5", "space_group": "P-1", "property": "Bader charges", "method": {"name": "r²SCAN, with Bader's analysis of the density", "program": "our DFT code", "known_error": "In our tests on over 100 crystals, our DFT code's and VASP's mean charges of an element differed by 0.01 e in the median, and by about 0.3 e at most, in perchlorates, where our DFT code's match a calculation with all the electrons."}, "notes": ["Sites are numbered by element in the order of the structure's list, and are given only where an element's atoms differ by 0.05 e or more.", "A Bader charge is not an oxidation state: in a salt it's usually smaller, and in an alloy it also counts how the atoms share the space.", "Our own script averages the atoms' charges, and gives any maximum of the density on a bond between two like atoms of a non-metal or metalloid to those atoms.", "The remaining notes are on the crystal's structure and ground state.", "A real form can lie above another if it is made at high pressure or temperature. DFT can also misrank two forms, as r²SCAN puts rutile above anatase, and hcp Co above bcc.", "In a wide-gap oxide of Ti, V, Nb, Ta, Mo or W, the gap in r²SCAN is typically 0 to 15% below the measured edge of absorption, by our tests."], "structure": {"cell": {"a": 5.045, "b": 5.111, "c": 7.652, "alpha": 107.93, "beta": 102.26, "gamma": 101.52}, "sites": [["Li", "1a", 0, 0, 0], ["Li", "1f", 0.5, 0, 0.5], ["Li", "2i", 0.0784, 0.1872, 0.703], ["Li", "2i", 0.1878, 0.3844, 0.3886], ["Li", "2i", 0.2809, 0.6046, 0.0986], ["Mo", "2i", 0.3979, 0.7678, 0.7824], ["O", "2i", 0.0755, 0.6069, 0.8447], ["O", "2i", 0.1696, 0.8125, 0.5753], ["O", "2i", 0.2759, 0.0129, 0.2479], ["O", "2i", 0.3688, 0.1782, 0.9595], ["O", "2i", 0.4504, 0.4259, 0.6614]], "relaxed_in": "r²SCAN", "starting_structure": "a measured one from the Crystallography Open Database"}, "values": {"mean_charges_e": {"Li": 0.9, "Mo": 2.83, "O": -1.29}, "charges_of_unlike_sites_e": {"O1": -1.32, "O2": -1.27, "O3": -1.32, "O4": -1.32, "O5": -1.2}, "mean_basin_volumes_Å3": {"Li": 2.9, "Mo": 8.4, "O": 13.6}}, "ground_state": {"method": "r²SCAN", "program": "our DFT code", "energy_above_hull_meV_per_atom": 11, "magnetic_order": "none"}, "notes_on_the_results": {"notes": ["The remaining notes are on the crystal's structure and ground state.", "The crystal lies 11 meV per atom above another structure of this formula, one from OQMD in space group C2/c."]}, "run_times": {"this_property": ["Our DFT code, r²SCAN single point with Bader charges (20 atoms, 216 k-points): 11 s on 16 vCPUs (AMD EPYC)."]}}